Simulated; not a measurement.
{"formula": "KMg4Mn6O15", "space_group": "Im-3m", "property": "magnetic moments under pressure", "method": {"name": "r²SCAN+U (U = 1.7 eV on Mn), from cells of slightly less and more volume with the shape and atoms relaxed, at 0 K", "program": "dft", "known_error": "In our tests of r²SCAN on three strongly magnetic metals, the net moment's fall with pressure was within 12% of the measured one in two of them, but three times too small in YFe₂, and in 29 crystals whose d ln m/d ln V was 1 or more, another meta-GGA found no magnetic order in half, and typically differed by a factor of two in the rest."}, "notes": ["The remaining notes are on the crystal's structure and ground state.", "r²SCAN+U can choose the wrong magnetic order, or give one to a crystal that really has none."], "caution": "The crystal's structure or ground state is in some doubt; see the notes after the results.", "structure": {"cell": {"a": 8.274}, "sites": [["K", "2a", 0, 0, 0], ["Mg", "8c", 0.25, 0.25, 0.25], ["Mn", "12d", 0.25, 0, 0.5], ["O", "6b", 0, 0.5, 0.5], ["O", "24h", 0, 0.2691, 0.2691]], "relaxed_in": "r²SCAN+U (U = 1.7 eV on Mn)", "starting_structure": "a calculated one from the Materials Cloud three-dimensional crystals database, as copied in the data set Massive Atomic Diversity"}, "values": {"log_moment_slope_with_log_volume": 0.31, "hydrostatic_bulk_modulus_GPa": 126}, "ground_state": {"method": "r²SCAN+U", "program": "dft", "energy_above_hull_meV_per_atom": 0, "magnetic_order": "ferromagnetic"}, "notes_on_the_results": {"notes": ["With 2% less and more volume (steps of 0.02 in ln V), and the shape and atoms relaxed, in the same magnetic order, the pressure changes by +2.62 and −2.42 GPa, which is a bulk modulus of 126 GPa.", "The integral of the spin density's size, which is 0.88 μB per atom, changes by −0.61% when squeezed and by +0.64% when stretched, so d ln m/d ln V is 0.31. The net moment doesn't change.", "The remaining notes are on the crystal's structure and ground state.", "The crystal comes out as a metal with its U, which suits insulators: a U favours moments, and an order of charges or orbitals that would open a gap can be missed."]}, "run_times": {"this_property": ["r²SCAN+U relaxation in a fixed cell, 3 runs (26 atoms, 6×6×6 k-mesh, spin-polarised): from 17 s (2 steps) to 23 s (3 steps) on 16 vCPUs (AMD EPYC), summing to 60 s."]}}